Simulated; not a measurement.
{"material": "Pt on β-Ga₂O₃(001)", "family": "contacts to zinc oxide and gallium oxide", "design": {"semiconductor": "beta-Ga2O3", "face": "(001)", "contact": "Pt"}, "name": "Pt on β-Ga₂O₃(001)", "semiconductor": "beta-Ga2O3", "semiconductor_face": "(001)", "contact": "Pt", "contact_structure": "fcc", "contact_space_group": "Fm-3m", "spin": "none, so any magnetic order is left out", "terminating_element": null, "segregated_element": null, "method": "Periodic cells of alternating semiconductor and contact, each with two interfaces and its own orientation of the contact, which takes the strain. The learned potential PET-MAD chose each cell's endings and arrangement. The DFT code then relaxed all but the semiconductor's middle in r²SCAN (PAW, 480 eV). A barrier joins r²SCAN's Fermi level to the bulk's HSE06 band edges through the electrostatic potential in that middle. It and the interface energy are means of the cell's two interfaces. The interface energy is against the bulk semiconductor and the strained contact, whose strain energy is the learned potential's, at the chemical potentials given, and against the pure element for any added atoms. A relaxation has settled once its forces are under 0.12 eV/Å and the next step promises under 0.03 eV, or once they are under 0.35 eV/Å and two steps have gained under 0.03 eV.", "check_against_measurements": {"summary": "This method failed its comparison with measurements on such contacts. Against published electron barriers of 28 contacts on ZnO and β-Ga₂O₃, it was 0.57 eV off (root mean square), and 0.28 eV too low on average. The difference between two contacts was 0.75 eV off, which is worse than the 0.25 eV of predicting none, as it makes barriers vary with the metal far more than measured ones do. Compounds and interface energies are unchecked. That comparison came before the search was made to favour stoichiometric faces, and a rerun of most of its cases was still worse than predicting none. The calculated gaps of ZnO and β-Ga₂O₃ are only 2.50 and 4.19 eV, against a measured 3.35 (as quoted in Allen's thesis, University of Canterbury, 2008) and 4.88 (as quoted by Mock et al., Physical Review B 96, 245205, 2017), so hole barriers are probably too low. So these values are this method's, and aren't known to be a real contact's.", "properties": {}}, "notes": ["every interface is clean and at 0 K; the search lets the outer 3 to 4 Å of each crystal mix, which for a reactive metal can take up most or all of the contact, as that may be only 11 Å thick", "the search is short and can miss the lowest arrangement, and the barriers have no image lowering or band bending", "the k-mesh is shifted to leave out the zone's centre, so states at a band's very edge aren't sampled; a negative barrier means that the Fermi level lies in the band, and its size is rough"], "caution": "Some of these results are doubtful; see the notes after them.", "electron_barrier_eV": 1.49, "hole_barrier_eV": 2.69, "hse06_band_gap_eV": 4.19, "interface_energy_J_per_m2": 1.94, "values_are": "means over the cells", "cells_without_a_result": 0, "barrier_standard_error_eV": 0.14, "barrier_standard_error_is": "from the 0.27 eV by which such a contact's cells usually scatter", "chemical_potentials_against_the_elements_eV": {"Ga": -2.61, "O": -1.74, "Pt": 0.0}, "cells": [{"contact_face": "(111)", "contact_strains_percent": [3.7, -2.9], "area_angstrom2": 74.5, "formula": "Ga64O96Pt66", "electron_barrier_eV": 1.53, "hole_barrier_eV": 2.66, "interface_energy_J_per_m2": 1.95, "k_mesh": [4, 4, 1], "largest_force_eV_per_angstrom": 0.1, "relaxation_settled": true, "thickest_mixed_layer_angstrom": 0.0, "contact_atoms": 66, "contact_atoms_over_3.6_angstrom_from_the_semiconductors": 44, "structure_from_the_learned_potential": {"lattice_angstrom": [[4.557, 6.128, 0.0], [-7.596, 6.128, 0.0], [-4.271, 0.769, 36.563]], "species": ["Pt", "Pt", "Pt", "Pt", "Pt", "Pt", "Pt", "Pt", "Pt", "Pt", "Pt", "Pt", "Pt", "Pt", "Pt", "Pt", "Pt", "Pt", "Pt", "Pt", "Pt", "Pt", "O", "O", "O", "O", "Ga", "Ga", "Ga", "Ga", "O", "O", "O", "O", "Ga", "Ga", "Ga", "Ga", "O", "O", "O", "O", "O", "O", "O", "O", "Ga", "Ga", "Ga", "Ga", "O", "O", "O", "O", "Ga", "Ga", "Ga", "Ga", "O", "O", "O", "O", "O", "O", "O", "O", "Ga", "Ga", "Ga", "Ga", "O", "O", "O", "O", "Ga", "Ga", "Ga", "Ga", "O", "O", "O", "O", "O", "O", "O", "O", "Ga", "Ga", "Ga", "Ga", "O", "O", "O", "O", "Ga", "Ga", "Ga", "Ga", "O", "O", "O", "O", "O", "O", "O", "O", "Ga", "Ga", "Ga", "Ga", "O", "O", "O", "O", "Ga", "Ga", "Ga", "Ga", "O", "O", "O", "O", "O", "O", "O", "O", "Ga", "Ga", "Ga", "Ga", "O", "O", "O", "O", "Ga", "Ga", "Ga", "Ga", "O", "O", "O", "O", "O", "O", "O", "O", "Ga", "Ga", "Ga", "Ga", "O", "O", "O", "O", "Ga", "Ga", "Ga", "Ga", "O", "O", "O", "O", "O", "O", "O", "O", "Ga", "Ga", "Ga", "Ga", "O", "O", "O", "O", "Ga", "Ga", "Ga", "Ga", "O", "O", "O", "O", "Pt", "Pt", "Pt", "Pt", "Pt", "Pt", "Pt", "Pt", "Pt", "Pt", "Pt", "Pt", "Pt", "Pt", "Pt", "Pt", "Pt", "Pt", "Pt", "Pt", "Pt", "Pt", "Pt", "Pt", "Pt", "Pt", "Pt", "Pt", "Pt", "Pt", "Pt", "Pt", "Pt", "Pt", "Pt", "Pt", "Pt", "Pt", "Pt", "Pt", "Pt", "Pt", "Pt", "Pt"], "cartesian_positions_angstrom": [[0.709, 3.203, -14.961], [-1.686, 1.502, -14.929], [-2.076, 9.779, -14.911], [-1.931, 7.005, -14.88], [3.061, 4.788, -14.921], [-6.832, 6.441, -14.907], [-4.301, 5.343, -14.87], [0.372, 8.659, -14.824], [-4.491, 8.065, -14.835], [-1.769, 4.31, -14.772], [0.606, 5.906, -14.758], [-0.012, 1.924, -12.777], [-2.79, 8.292, -12.682], [2.404, 6.24, -12.607], [-2.482, 2.902, -12.585], [-5.354, 6.646, -12.593], [2.238, 3.432, -12.584], [-0.139, 7.363, -12.562], [-2.78, 5.623, -12.528], [-2.971, 10.92, -12.514], [-0.442, 10.044, -12.496], [-0.259, 4.522, -12.044], [-0.072, 6.31, -10.741], [-5.968, 6.333, -10.658], [2.947, 6.272, -10.652], [-3.003, 6.138, -10.582], [-3.038, 9.559, -10.292], [1.511, 3.359, -10.195], [-0.031, 9.545, -10.147], [-1.479, 3.383, -10.143], [1.509, 8.541, -9.84], [-1.554, 8.524, -9.815], [-4.515, 8.544, -9.809], [0.009, 2.326, -9.792], [0.012, 0.442, -9.542], [1.5, 6.612, -9.462], [-1.539, 6.617, -9.452], [-4.526, 6.626, -9.447], [-3.031, 10.85, -8.892], [1.478, 4.688, -8.852], [-1.5, 4.686, -8.79], [-4.555, 4.693, -8.787], [-0.002, 6.766, -8.128], [3.024, 6.736, -8.109], [-6.067, 6.744, -8.096], [-3.036, 6.754, -8.082], [3.031, 4.847, -7.437], [-1.513, 10.983, -7.419], [-0.004, 4.825, -7.415], [-3.035, 4.838, -7.401], [-3.032, 2.929, -7.09], [-4.566, 9.079, -7.094], [-1.519, 9.077, -7.088], [-0.004, 2.928, -7.074], [-1.517, 1.929, -6.788], [-6.077, 8.073, -6.79], [-3.042, 8.102, -6.785], [-0.002, 8.086, -6.787], [-3.043, 11.329, -6.277], [-4.552, 5.22, -6.255], [1.512, 5.214, -6.272], [-1.514, 5.227, -6.258], [-0.001, 7.603, -5.025], [-1.52, 1.465, -5.02], [-3.039, 7.613, -5.024], [-6.076, 7.602, -5.022], [-3.038, 10.878, -4.484], [-4.557, 4.751, -4.484], [1.519, 4.751, -4.484], [-1.519, 4.751, -4.484], [0.0, 3.757, -4.196], [-4.557, 9.885, -4.196], [-3.038, 3.757, -4.196], [-1.519, 9.885, -4.196], [0.0, 1.848, -3.866], [-4.557, 7.976, -3.866], [1.519, 7.976, -3.866], [-1.519, 7.976, -3.866], [-3.038, 12.213, -3.178], [-4.557, 6.085, -3.178], [1.519, 6.085, -3.178], [-1.519, 6.085, -3.178], [0.0, 8.141, -2.462], [-1.519, 2.013, -2.462], [-3.038, 8.141, -2.462], [-6.076, 8.141, -2.462], [0.0, 6.251, -1.775], [3.038, 6.251, -1.775], [-3.038, 6.251, -1.775], [-6.076, 6.251, -1.775], [0.0, 4.341, -1.445], [3.038, 4.341, -1.445], [-3.038, 4.341, -1.445], [-1.519, 10.469, -1.445], [0.0, 9.476, -1.156], [-1.519, 3.348, -1.156], [-3.038, 9.476, -1.156], [1.519, 3.348, -1.156], [0.0, 0.476, -0.616], [-4.557, 6.604, -0.616], [1.519, 6.604, -0.616], [-1.519, 6.604, -0.616], [0.0, 9.008, 0.616], [-1.519, 2.88, 0.616], [-3.038, 9.008, 0.616], [1.519, 2.88, 0.616], [0.0, 0.008, 1.156], [-4.557, 6.136, 1.156], [1.519, 6.136, 1.156], [-1.519, 6.136, 1.156], [0.0, 5.143, 1.445], [3.038, 5.143, 1.445], [-3.038, 5.143, 1.445], [-6.076, 5.143, 1.445], [0.0, 3.233, 1.775], [-4.557, 9.361, 1.775], [-3.038, 3.233, 1.775], [-1.519, 9.361, 1.775], [0.0, 1.343, 2.462], [-4.557, 7.471, 2.462], [1.519, 7.471, 2.462], [-1.519, 7.471, 2.462], [0.0, 9.527, 3.178], [-1.519, 3.399, 3.178], [-3.038, 9.527, 3.178], [1.519, 3.399, 3.178], [0.0, 7.636, 3.866], [-1.519, 1.509, 3.866], [-3.038, 7.636, 3.866], [-6.076, 7.636, 3.866], [0.0, 5.727, 4.196], [3.038, 5.727, 4.196], [-3.038, 5.727, 4.196], [-6.076, 5.727, 4.196], [-4.557, 4.734, 4.484], [-1.519, 4.734, 4.484], [-3.038, 10.861, 4.484], [1.519, 4.734, 4.484], [0.001, 1.878, 5.022], [-4.558, 8.01, 5.023], [1.519, 8.014, 5.015], [-1.518, 8.014, 5.024], [-4.555, 4.28, 6.273], [-1.522, 4.271, 6.262], [-3.031, 10.404, 6.274], [1.513, 4.264, 6.255], [1.522, 7.523, 6.771], [0.005, 1.386, 6.784], [-4.554, 7.539, 6.792], [-1.521, 7.552, 6.795], [3.039, 6.53, 7.062], [-3.034, 6.556, 7.081], [-6.069, 6.538, 7.094], [-0.005, 6.555, 7.096], [-0.005, 4.65, 7.406], [3.035, 4.628, 7.414], [-3.039, 4.654, 7.423], [-1.511, 10.766, 7.44], [-3.046, 2.719, 8.083], [-0.004, 2.734, 8.084], [-4.564, 8.87, 8.098], [-1.501, 8.871, 8.122], [1.511, 4.8, 8.786], [-1.55, 4.791, 8.811], [-4.514, 4.804, 8.862], [-3.031, 10.889, 8.87], [-1.499, 2.853, 9.439], [1.489, 2.873, 9.448], [0.024, 8.977, 9.464], [-3.038, 9.049, 9.547], [3.099, 7.065, 9.768], [-3.045, 7.159, 9.817], [-6.114, 7.085, 9.807], [-0.032, 7.036, 9.873], [1.554, 6.096, 10.125], [-1.589, 6.059, 10.192], [-4.554, 6.134, 10.195], [-3.026, 12.178, 10.267], [-0.034, 3.349, 10.595], [-2.979, 3.052, 10.627], [-4.661, 9.333, 10.641], [-1.412, 9.396, 10.659], [-2.692, 5.229, 12.34], [-0.212, 4.06, 12.5], [2.026, 5.794, 12.5], [-3.045, 10.998, 12.514], [-2.804, 2.428, 12.542], [-0.762, 9.64, 12.586], [-5.234, 9.202, 12.589], [-5.213, 6.283, 12.596], [-0.466, 6.839, 12.608], [-0.196, 1.379, 12.677], [-2.942, 7.889, 12.783], [-3.601, 3.783, 14.781], [-1.175, 5.387, 14.787], [1.204, 7.159, 14.832], [-6.098, 7.738, 14.848], [1.324, 4.334, 14.852], [3.657, 6.044, 14.905], [-6.04, 4.907, 14.929], [-1.066, 2.676, 14.874], [-3.759, 9.382, 14.928], [-3.669, 6.506, 14.947], [-1.299, 8.197, 14.947], [-4.409, 5.112, 17.155], [-1.933, 4.019, 17.078], [0.54, 2.904, 17.151], [-2.215, 9.573, 17.192], [0.274, 8.45, 17.139], [2.761, 7.343, 17.151], [-6.881, 6.254, 17.158], [-2.072, 6.772, 17.164], [0.42, 5.677, 17.1], [2.907, 4.57, 17.138], [-4.578, 7.898, 17.202], [-0.627, 9.814, 19.412], [-2.678, 2.554, 19.366], [-0.204, 1.421, 19.403], [-2.974, 8.136, 19.432], [-0.478, 7.018, 19.385], [1.986, 5.882, 19.414], [-3.128, 10.9, 19.462], [-2.838, 5.352, 19.411], [-0.376, 4.2, 19.409], [2.127, 3.108, 19.415], [-5.322, 6.432, 19.489]]}, "structure_relaxed_in_r2scan": {"lattice_angstrom": [[4.557, 6.128, 0.0], [-7.596, 6.128, 0.0], [-4.279, 0.76, 36.484]], "species": ["Pt", "Pt", "Pt", "Pt", "Pt", "Pt", "Pt", "Pt", "Pt", "Pt", "Pt", "Pt", "Pt", "Pt", "Pt", "Pt", "Pt", "Pt", "Pt", "Pt", "Pt", "Pt", "O", "O", "O", "O", "Ga", "Ga", "Ga", "Ga", "O", "O", "O", "O", "Ga", "Ga", "Ga", "Ga", "O", "O", "O", "O", "O", "O", "O", "O", "Ga", "Ga", "Ga", "Ga", "O", "O", "O", "O", "Ga", "Ga", "Ga", "Ga", "O", "O", "O", "O", "O", "O", "O", "O", "Ga", "Ga", "Ga", "Ga", "O", "O", "O", "O", "Ga", "Ga", "Ga", "Ga", "O", "O", "O", "O", "O", "O", "O", "O", "Ga", "Ga", "Ga", "Ga", "O", "O", "O", "O", "Ga", "Ga", "Ga", "Ga", "O", "O", "O", "O", "O", "O", "O", "O", "Ga", "Ga", "Ga", "Ga", "O", "O", "O", "O", "Ga", "Ga", "Ga", "Ga", "O", "O", "O", "O", "O", "O", "O", "O", "Ga", "Ga", "Ga", "Ga", "O", "O", "O", "O", "Ga", "Ga", "Ga", "Ga", "O", "O", "O", "O", "O", "O", "O", "O", "Ga", "Ga", "Ga", "Ga", "O", "O", "O", "O", "Ga", "Ga", "Ga", "Ga", "O", "O", "O", "O", "O", "O", "O", "O", "Ga", "Ga", "Ga", "Ga", "O", "O", "O", "O", "Ga", "Ga", "Ga", "Ga", "O", "O", "O", "O", "Pt", "Pt", "Pt", "Pt", "Pt", "Pt", "Pt", "Pt", "Pt", "Pt", "Pt", "Pt", "Pt", "Pt", "Pt", "Pt", "Pt", "Pt", "Pt", "Pt", "Pt", "Pt", "Pt", "Pt", "Pt", "Pt", "Pt", "Pt", "Pt", "Pt", "Pt", "Pt", "Pt", "Pt", "Pt", "Pt", "Pt", "Pt", "Pt", "Pt", "Pt", "Pt", "Pt", "Pt"], "cartesian_positions_angstrom": [[0.73, 3.216, -14.938], [-1.657, 1.508, -14.905], [-2.033, 9.812, -14.917], [-1.91, 7.027, -14.859], [3.093, 4.799, -14.908], [-6.818, 6.459, -14.892], [-4.261, 5.365, -14.857], [0.404, 8.669, -14.832], [-4.468, 8.101, -14.812], [-1.727, 4.319, -14.764], [0.625, 5.918, -14.746], [0.004, 1.976, -12.747], [-2.759, 8.346, -12.7], [2.412, 6.259, -12.605], [-2.475, 2.926, -12.596], [-5.372, 6.635, -12.592], [2.266, 3.446, -12.57], [-0.138, 7.384, -12.566], [-2.775, 5.67, -12.516], [-2.958, 10.957, -12.519], [-0.409, 10.077, -12.513], [-0.222, 4.563, -12.014], [-0.068, 6.302, -10.736], [-5.975, 6.364, -10.645], [2.935, 6.299, -10.638], [-3.004, 6.148, -10.568], [-3.052, 9.543, -10.304], [1.504, 3.353, -10.192], [-0.047, 9.534, -10.155], [-1.51, 3.371, -10.169], [1.485, 8.538, -9.796], [-1.563, 8.516, -9.796], [-4.526, 8.544, -9.768], [-0.009, 2.326, -9.796], [0.004, 0.443, -9.546], [1.495, 6.618, -9.449], [-1.543, 6.613, -9.444], [-4.529, 6.626, -9.445], [-3.038, 10.846, -8.901], [1.479, 4.689, -8.845], [-1.507, 4.676, -8.799], [-4.565, 4.693, -8.793], [-0.011, 6.764, -8.122], [3.02, 6.737, -8.1], [-6.074, 6.747, -8.092], [-3.039, 6.752, -8.075], [3.028, 4.851, -7.442], [-1.517, 10.989, -7.428], [-0.008, 4.827, -7.42], [-3.039, 4.839, -7.407], [-3.035, 2.936, -7.074], [-4.567, 9.086, -7.079], [-1.521, 9.084, -7.082], [-0.006, 2.932, -7.076], [-1.519, 1.938, -6.79], [-6.079, 8.08, -6.792], [-3.044, 8.11, -6.787], [-0.006, 8.094, -6.79], [-3.045, 11.319, -6.278], [-4.556, 5.209, -6.255], [1.509, 5.205, -6.269], [-1.516, 5.213, -6.259], [-0.002, 7.614, -5.026], [-1.519, 1.478, -5.019], [-3.039, 7.623, -5.024], [-6.077, 7.614, -5.022], [-3.038, 10.878, -4.484], [-4.557, 4.751, -4.484], [1.519, 4.751, -4.484], [-1.519, 4.751, -4.484], [0.0, 3.757, -4.196], [-4.557, 9.885, -4.196], [-3.038, 3.757, -4.196], [-1.519, 9.885, -4.196], [0.0, 1.848, -3.866], [-4.557, 7.976, -3.866], [1.519, 7.976, -3.866], [-1.519, 7.976, -3.866], [-3.038, 12.213, -3.178], [-4.557, 6.085, -3.178], [1.519, 6.085, -3.178], [-1.519, 6.085, -3.178], [0.0, 8.141, -2.462], [-1.519, 2.013, -2.462], [-3.038, 8.141, -2.462], [-6.076, 8.141, -2.462], [0.0, 6.251, -1.775], [3.038, 6.251, -1.775], [-3.038, 6.251, -1.775], [-6.076, 6.251, -1.775], [0.0, 4.341, -1.445], [3.038, 4.341, -1.445], [-3.038, 4.341, -1.445], [-1.519, 10.469, -1.445], [0.0, 9.476, -1.156], [-1.519, 3.348, -1.156], [-3.038, 9.476, -1.156], [1.519, 3.348, -1.156], [0.0, 0.476, -0.616], [-4.557, 6.604, -0.616], [1.519, 6.604, -0.616], [-1.519, 6.604, -0.616], [0.0, 9.008, 0.616], [-1.519, 2.88, 0.616], [-3.038, 9.008, 0.616], [1.519, 2.88, 0.616], [0.0, 0.008, 1.156], [-4.557, 6.136, 1.156], [1.519, 6.136, 1.156], [-1.519, 6.136, 1.156], [0.0, 5.143, 1.445], [3.038, 5.143, 1.445], [-3.038, 5.143, 1.445], [-6.076, 5.143, 1.445], [0.0, 3.233, 1.775], [-4.557, 9.361, 1.775], [-3.038, 3.233, 1.775], [-1.519, 9.361, 1.775], [0.0, 1.343, 2.462], [-4.557, 7.471, 2.462], [1.519, 7.471, 2.462], [-1.519, 7.471, 2.462], [0.0, 9.527, 3.178], [-1.519, 3.399, 3.178], [-3.038, 9.527, 3.178], [1.519, 3.399, 3.178], [0.0, 7.636, 3.866], [-1.519, 1.509, 3.866], [-3.038, 7.636, 3.866], [-6.076, 7.636, 3.866], [0.0, 5.727, 4.196], [3.038, 5.727, 4.196], [-3.038, 5.727, 4.196], [-6.076, 5.727, 4.196], [-4.557, 4.734, 4.484], [-1.519, 4.734, 4.484], [-3.038, 10.861, 4.484], [1.519, 4.734, 4.484], [-0.0, 1.864, 5.022], [-4.558, 7.994, 5.023], [1.518, 7.996, 5.017], [-1.518, 7.995, 5.026], [-4.557, 4.28, 6.27], [-1.526, 4.279, 6.263], [-3.03, 10.401, 6.271], [1.511, 4.27, 6.255], [1.519, 7.503, 6.774], [0.002, 1.369, 6.785], [-4.559, 7.523, 6.793], [-1.524, 7.532, 6.798], [3.038, 6.514, 7.056], [-3.039, 6.544, 7.091], [-6.072, 6.521, 7.079], [-0.007, 6.541, 7.1], [-0.008, 4.639, 7.413], [3.036, 4.613, 7.419], [-3.043, 4.64, 7.432], [-1.511, 10.752, 7.446], [-3.052, 2.706, 8.08], [-0.009, 2.728, 8.074], [-4.565, 8.858, 8.094], [-1.5, 8.855, 8.117], [1.511, 4.793, 8.794], [-1.555, 4.778, 8.823], [-4.52, 4.795, 8.863], [-3.031, 10.879, 8.867], [-1.506, 2.839, 9.436], [1.486, 2.864, 9.442], [0.021, 8.955, 9.465], [-3.033, 9.039, 9.55], [3.097, 7.051, 9.735], [-3.042, 7.149, 9.833], [-6.124, 7.079, 9.764], [-0.041, 7.012, 9.885], [1.558, 6.095, 10.143], [-1.594, 6.032, 10.23], [-4.57, 6.139, 10.194], [-3.029, 12.176, 10.266], [-0.037, 3.294, 10.593], [-2.988, 3.006, 10.609], [-4.658, 9.304, 10.622], [-1.409, 9.357, 10.653], [-2.665, 5.247, 12.397], [-0.183, 4.065, 12.475], [2.018, 5.803, 12.53], [-3.05, 10.999, 12.508], [-2.765, 2.511, 12.558], [-0.764, 9.644, 12.59], [-5.203, 9.228, 12.582], [-5.199, 6.28, 12.589], [-0.428, 6.891, 12.624], [-0.196, 1.37, 12.696], [-2.946, 7.896, 12.758], [-3.611, 3.817, 14.776], [-1.189, 5.426, 14.788], [1.2, 7.176, 14.846], [-6.099, 7.736, 14.824], [1.296, 4.344, 14.828], [3.642, 6.054, 14.902], [-6.063, 4.925, 14.914], [-1.071, 2.692, 14.847], [-3.763, 9.405, 14.909], [-3.673, 6.544, 14.94], [-1.303, 8.228, 14.939], [-4.406, 5.122, 17.129], [-1.938, 4.034, 17.044], [0.532, 2.92, 17.107], [-2.223, 9.586, 17.167], [0.282, 8.486, 17.118], [2.759, 7.368, 17.137], [-6.879, 6.268, 17.133], [-2.053, 6.794, 17.136], [0.429, 5.692, 17.069], [2.906, 4.588, 17.106], [-4.584, 7.91, 17.158], [-0.631, 9.813, 19.37], [-2.663, 2.564, 19.34], [-0.183, 1.429, 19.367], [-2.964, 8.117, 19.382], [-0.459, 7.019, 19.332], [2.003, 5.888, 19.356], [-3.116, 10.9, 19.417], [-2.826, 5.356, 19.359], [-0.368, 4.204, 19.36], [2.144, 3.106, 19.348], [-5.301, 6.438, 19.434]]}}, {"contact_face": "(111)", "contact_strains_percent": [3.7, -2.9], "area_angstrom2": 74.5, "formula": "Ga64O96Pt66", "electron_barrier_eV": 1.51, "hole_barrier_eV": 2.68, "interface_energy_J_per_m2": 1.96, "k_mesh": [4, 4, 1], "largest_force_eV_per_angstrom": 0.101, "relaxation_settled": true, "thickest_mixed_layer_angstrom": 0.0, "contact_atoms": 66, "contact_atoms_over_3.6_angstrom_from_the_semiconductors": 44, "structure_from_the_learned_potential": {"lattice_angstrom": [[4.557, 6.128, 0.0], [-7.596, 6.128, 0.0], [-3.277, -0.892, 36.547]], "species": ["Pt", "Pt", "Pt", "Pt", "Pt", "Pt", "Pt", "Pt", "Pt", "Pt", "Pt", "Pt", "Pt", "Pt", "Pt", "Pt", "Pt", "Pt", "Pt", "Pt", "Pt", "Pt", "O", "O", "O", "O", "Ga", "Ga", "Ga", "Ga", "O", "O", "O", "O", "Ga", "Ga", "Ga", "Ga", "O", "O", "O", "O", "O", "O", "O", "O", "Ga", "Ga", "Ga", "Ga", "O", "O", "O", "O", "Ga", "Ga", "Ga", "Ga", "O", "O", "O", "O", "O", "O", "O", "O", "Ga", "Ga", "Ga", "Ga", "O", "O", "O", "O", "Ga", "Ga", "Ga", "Ga", "O", "O", "O", "O", "O", "O", "O", "O", "Ga", "Ga", "Ga", "Ga", "O", "O", "O", "O", "Ga", "Ga", "Ga", "Ga", "O", "O", "O", "O", "O", "O", "O", "O", "Ga", "Ga", "Ga", "Ga", "O", "O", "O", "O", "Ga", "Ga", "Ga", "Ga", "O", "O", "O", "O", "O", "O", "O", "O", "Ga", "Ga", "Ga", "Ga", "O", "O", "O", "O", "Ga", "Ga", "Ga", "Ga", "O", "O", "O", "O", "O", "O", "O", "O", "Ga", "Ga", "Ga", "Ga", "O", "O", "O", "O", "Ga", "Ga", "Ga", "Ga", "O", "O", "O", "O", "O", "O", "O", "O", "Ga", "Ga", "Ga", "Ga", "O", "O", "O", "O", "Ga", "Ga", "Ga", "Ga", "O", "O", "O", "O", "Pt", "Pt", "Pt", "Pt", "Pt", "Pt", "Pt", "Pt", "Pt", "Pt", "Pt", "Pt", "Pt", "Pt", "Pt", "Pt", "Pt", "Pt", "Pt", "Pt", "Pt", "Pt", "Pt", "Pt", "Pt", "Pt", "Pt", "Pt", "Pt", "Pt", "Pt", "Pt", "Pt", "Pt", "Pt", "Pt", "Pt", "Pt", "Pt", "Pt", "Pt", "Pt", "Pt", "Pt"], "cartesian_positions_angstrom": [[0.043, 8.06, -14.926], [-2.422, 9.22, -14.912], [-2.185, 3.549, -14.91], [-2.256, 6.364, -14.924], [0.154, 5.172, -14.903], [2.677, 4.14, -14.847], [2.444, 6.87, -14.856], [-4.722, 7.466, -14.843], [0.375, 2.389, -14.825], [-4.678, 4.756, -14.796], [-7.188, 5.789, -14.785], [-1.513, 8.047, -12.721], [-1.327, 2.177, -12.677], [0.733, 6.653, -12.598], [-6.349, 7.339, -12.59], [-3.691, 6.277, -12.596], [-3.988, 9.018, -12.589], [-3.801, 3.43, -12.564], [-1.438, 4.822, -12.534], [3.316, 5.634, -12.524], [1.104, 3.932, -12.504], [-1.728, 10.651, -12.03], [-6.128, 6.324, -10.751], [0.1, 6.334, -10.667], [-3.14, 6.253, -10.639], [3.083, 6.114, -10.569], [-1.511, 3.426, -10.298], [-0.016, 9.498, -10.182], [1.497, 3.418, -10.16], [-2.998, 9.516, -10.149], [-3.0, 2.415, -9.826], [-4.561, 8.548, -9.829], [-0.026, 2.396, -9.818], [-1.512, 8.452, -9.79], [-1.514, 6.567, -9.543], [1.548, 6.62, -9.454], [-0.011, 0.49, -9.45], [-4.574, 6.625, -9.452], [-1.511, 4.718, -8.898], [-4.6, 4.692, -8.841], [1.519, 4.692, -8.791], [-3.011, 10.815, -8.79], [-6.078, 6.77, -8.126], [0.008, 6.742, -8.101], [-3.049, 6.735, -8.102], [3.04, 6.756, -8.086], [-3.046, 4.847, -7.434], [0.006, 4.853, -7.423], [-1.523, 10.954, -7.411], [3.041, 4.84, -7.403], [-3.047, 2.948, -7.1], [-4.549, 9.06, -7.086], [-0.0, 2.948, -7.089], [-1.522, 9.056, -7.072], [-0.001, 8.07, -6.791], [-3.036, 8.06, -6.786], [-1.523, 1.973, -6.786], [-6.078, 8.09, -6.786], [-3.035, 11.356, -6.258], [-4.564, 5.216, -6.269], [1.523, 5.219, -6.256], [-1.523, 5.2, -6.278], [0.001, 7.601, -5.023], [-1.52, 1.485, -5.025], [-3.039, 7.594, -5.019], [-6.077, 7.605, -5.025], [-3.038, 10.878, -4.484], [-4.557, 4.751, -4.484], [1.519, 4.751, -4.484], [-1.519, 4.751, -4.484], [0.0, 3.757, -4.196], [-4.557, 9.885, -4.196], [-3.038, 3.757, -4.196], [-1.519, 9.885, -4.196], [0.0, 1.848, -3.866], [-4.557, 7.976, -3.866], [1.519, 7.976, -3.866], [-1.519, 7.976, -3.866], [-3.038, 12.213, -3.178], [-4.557, 6.085, -3.178], [1.519, 6.085, -3.178], [-1.519, 6.085, -3.178], [0.0, 8.141, -2.462], [-1.519, 2.013, -2.462], [-3.038, 8.141, -2.462], [-6.076, 8.141, -2.462], [0.0, 6.251, -1.775], [3.038, 6.251, -1.775], [-3.038, 6.251, -1.775], [-6.076, 6.251, -1.775], [0.0, 4.341, -1.445], [3.038, 4.341, -1.445], [-3.038, 4.341, -1.445], [-1.519, 10.469, -1.445], [0.0, 9.476, -1.156], [-1.519, 3.348, -1.156], [-3.038, 9.476, -1.156], [1.519, 3.348, -1.156], [0.0, 0.476, -0.616], [-4.557, 6.604, -0.616], [1.519, 6.604, -0.616], [-1.519, 6.604, -0.616], [0.0, 9.008, 0.616], [-1.519, 2.88, 0.616], [-3.038, 9.008, 0.616], [1.519, 2.88, 0.616], [0.0, 0.008, 1.156], [-4.557, 6.136, 1.156], [1.519, 6.136, 1.156], [-1.519, 6.136, 1.156], [0.0, 5.143, 1.445], [3.038, 5.143, 1.445], [-3.038, 5.143, 1.445], [-6.076, 5.143, 1.445], [0.0, 3.233, 1.775], [-4.557, 9.361, 1.775], [-3.038, 3.233, 1.775], [-1.519, 9.361, 1.775], [0.0, 1.343, 2.462], [-4.557, 7.471, 2.462], [1.519, 7.471, 2.462], [-1.519, 7.471, 2.462], [0.0, 9.527, 3.178], [-1.519, 3.399, 3.178], [-3.038, 9.527, 3.178], [1.519, 3.399, 3.178], [0.0, 7.636, 3.866], [-1.519, 1.509, 3.866], [-3.038, 7.636, 3.866], [-6.076, 7.636, 3.866], [0.0, 5.727, 4.196], [3.038, 5.727, 4.196], [-3.038, 5.727, 4.196], [-6.076, 5.727, 4.196], [-4.557, 4.734, 4.484], [-1.519, 4.734, 4.484], [-3.038, 10.861, 4.484], [1.519, 4.734, 4.484], [0.001, 1.886, 5.024], [-4.558, 8.012, 5.016], [1.518, 8.011, 5.023], [-1.518, 8.004, 5.023], [-4.563, 4.264, 6.256], [-1.511, 4.276, 6.274], [-3.042, 10.397, 6.262], [1.519, 4.279, 6.272], [-4.554, 7.52, 6.771], [-1.514, 7.514, 6.785], [-0.002, 1.421, 6.794], [1.522, 7.542, 6.793], [-3.036, 6.531, 7.064], [3.041, 6.557, 7.082], [-6.081, 6.552, 7.092], [0.008, 6.54, 7.1], [-1.525, 10.777, 7.406], [-3.041, 4.629, 7.414], [3.037, 4.654, 7.421], [0.008, 4.638, 7.441], [-1.522, 8.862, 8.084], [-4.565, 8.843, 8.086], [-3.043, 2.742, 8.103], [0.016, 2.742, 8.118], [-4.561, 4.802, 8.784], [-3.078, 10.917, 8.81], [1.564, 4.803, 8.856], [-1.514, 4.763, 8.876], [-3.027, 8.98, 9.44], [-0.03, 9.008, 9.452], [1.545, 2.836, 9.46], [-1.514, 2.921, 9.546], [-2.982, 7.065, 9.77], [3.036, 7.159, 9.823], [-0.04, 7.089, 9.822], [-6.114, 7.027, 9.867], [-4.526, 6.095, 10.13], [1.526, 6.132, 10.179], [-3.108, 12.176, 10.201], [-1.513, 6.05, 10.277], [-1.562, 9.497, 10.58], [-4.508, 9.177, 10.637], [0.119, 3.275, 10.647], [-3.137, 3.212, 10.649], [3.368, 5.232, 12.361], [-1.729, 10.193, 12.492], [-4.071, 5.773, 12.503], [-1.541, 4.854, 12.528], [-4.268, 8.559, 12.554], [0.842, 6.283, 12.567], [0.765, 3.503, 12.576], [0.819, 9.167, 12.591], [-6.553, 6.857, 12.609], [-1.672, 7.511, 12.668], [-1.432, 1.782, 12.751], [1.677, 4.935, 14.799], [-3.397, 10.016, 14.818], [-3.347, 7.293, 14.818], [-5.664, 5.537, 14.82], [-0.872, 8.942, 14.851], [-5.832, 8.35, 14.861], [-3.142, 4.514, 14.902], [-0.813, 6.158, 14.912], [-0.712, 3.35, 14.935], [-0.556, 0.49, 14.924], [1.532, 7.763, 14.93], [2.562, 3.672, 17.106], [2.423, 6.426, 17.159], [-0.049, 7.584, 17.152], [-2.542, 8.685, 17.133], [0.215, 1.994, 17.18], [-2.264, 3.117, 17.181], [-4.763, 4.246, 17.11], [-2.698, 11.451, 17.128], [0.064, 4.79, 17.149], [-2.42, 5.92, 17.153], [-4.896, 7.026, 17.091], [3.316, 5.115, 19.453], [-1.364, 1.759, 19.454], [0.717, 8.994, 19.405], [-1.773, 10.132, 19.39], [0.992, 3.461, 19.418], [-1.508, 4.546, 19.428], [-4.008, 5.674, 19.365], [-6.484, 6.786, 19.368], [0.828, 6.228, 19.411], [-1.656, 7.343, 19.403], [-4.128, 8.493, 19.396]]}, "structure_relaxed_in_r2scan": {"lattice_angstrom": [[4.557, 6.128, 0.0], [-7.596, 6.128, 0.0], [-3.316, -0.909, 36.472]], "species": ["Pt", "Pt", "Pt", "Pt", "Pt", "Pt", "Pt", "Pt", "Pt", "Pt", "Pt", "Pt", "Pt", "Pt", "Pt", "Pt", "Pt", "Pt", "Pt", "Pt", "Pt", "Pt", "O", "O", "O", "O", "Ga", "Ga", "Ga", "Ga", "O", "O", "O", "O", "Ga", "Ga", "Ga", "Ga", "O", "O", "O", "O", "O", "O", "O", "O", "Ga", "Ga", "Ga", "Ga", "O", "O", "O", "O", "Ga", "Ga", "Ga", "Ga", "O", "O", "O", "O", "O", "O", "O", "O", "Ga", "Ga", "Ga", "Ga", "O", "O", "O", "O", "Ga", "Ga", "Ga", "Ga", "O", "O", "O", "O", "O", "O", "O", "O", "Ga", "Ga", "Ga", "Ga", "O", "O", "O", "O", "Ga", "Ga", "Ga", "Ga", "O", "O", "O", "O", "O", "O", "O", "O", "Ga", "Ga", "Ga", "Ga", "O", "O", "O", "O", "Ga", "Ga", "Ga", "Ga", "O", "O", "O", "O", "O", "O", "O", "O", "Ga", "Ga", "Ga", "Ga", "O", "O", "O", "O", "Ga", "Ga", "Ga", "Ga", "O", "O", "O", "O", "O", "O", "O", "O", "Ga", "Ga", "Ga", "Ga", "O", "O", "O", "O", "Ga", "Ga", "Ga", "Ga", "O", "O", "O", "O", "O", "O", "O", "O", "Ga", "Ga", "Ga", "Ga", "O", "O", "O", "O", "Ga", "Ga", "Ga", "Ga", "O", "O", "O", "O", "Pt", "Pt", "Pt", "Pt", "Pt", "Pt", "Pt", "Pt", "Pt", "Pt", "Pt", "Pt", "Pt", "Pt", "Pt", "Pt", "Pt", "Pt", "Pt", "Pt", "Pt", "Pt", "Pt", "Pt", "Pt", "Pt", "Pt", "Pt", "Pt", "Pt", "Pt", "Pt", "Pt", "Pt", "Pt", "Pt", "Pt", "Pt", "Pt", "Pt", "Pt", "Pt", "Pt", "Pt"], "cartesian_positions_angstrom": [[0.065, 8.064, -14.924], [-2.391, 9.266, -14.916], [-2.196, 3.561, -14.913], [-2.233, 6.398, -14.895], [0.152, 5.195, -14.892], [2.702, 4.179, -14.833], [2.466, 6.885, -14.849], [-4.705, 7.514, -14.821], [0.368, 2.436, -14.825], [-4.651, 4.781, -14.785], [-7.143, 5.826, -14.765], [-1.508, 8.099, -12.726], [-1.339, 2.169, -12.698], [0.687, 6.638, -12.602], [-6.354, 7.348, -12.589], [-3.648, 6.284, -12.585], [-3.986, 9.02, -12.594], [-3.78, 3.438, -12.571], [-1.416, 4.793, -12.523], [3.316, 5.637, -12.514], [1.135, 3.945, -12.528], [-1.693, 10.668, -11.991], [-6.127, 6.32, -10.755], [0.099, 6.357, -10.651], [-3.14, 6.284, -10.622], [3.082, 6.141, -10.566], [-1.529, 3.418, -10.305], [-0.022, 9.494, -10.186], [1.478, 3.411, -10.166], [-3.02, 9.5, -10.167], [-3.013, 2.42, -9.78], [-4.585, 8.544, -9.797], [-0.038, 2.392, -9.803], [-1.523, 8.45, -9.785], [-1.514, 6.566, -9.545], [1.55, 6.626, -9.454], [-0.017, 0.491, -9.448], [-4.576, 6.628, -9.442], [-1.515, 4.716, -8.895], [-4.597, 4.694, -8.836], [1.516, 4.694, -8.797], [-3.018, 10.81, -8.801], [-6.086, 6.77, -8.125], [0.006, 6.747, -8.095], [-3.055, 6.739, -8.093], [3.04, 6.757, -8.079], [-3.047, 4.853, -7.437], [0.005, 4.861, -7.431], [-1.525, 10.957, -7.418], [3.039, 4.844, -7.411], [-3.048, 2.958, -7.082], [-4.552, 9.068, -7.074], [-0.001, 2.956, -7.084], [-1.523, 9.061, -7.072], [-0.001, 8.078, -6.793], [-3.037, 8.069, -6.786], [-1.524, 1.983, -6.788], [-6.08, 8.098, -6.789], [-3.035, 11.343, -6.259], [-4.567, 5.209, -6.267], [1.522, 5.209, -6.256], [-1.523, 5.193, -6.277], [0.0, 7.613, -5.022], [-1.52, 1.496, -5.024], [-3.038, 7.607, -5.018], [-6.078, 7.616, -5.026], [-3.038, 10.878, -4.484], [-4.557, 4.751, -4.484], [1.519, 4.751, -4.484], [-1.519, 4.751, -4.484], [0.0, 3.757, -4.196], [-4.557, 9.885, -4.196], [-3.038, 3.757, -4.196], [-1.519, 9.885, -4.196], [0.0, 1.848, -3.866], [-4.557, 7.976, -3.866], [1.519, 7.976, -3.866], [-1.519, 7.976, -3.866], [-3.038, 12.213, -3.178], [-4.557, 6.085, -3.178], [1.519, 6.085, -3.178], [-1.519, 6.085, -3.178], [0.0, 8.141, -2.462], [-1.519, 2.013, -2.462], [-3.038, 8.141, -2.462], [-6.076, 8.141, -2.462], [0.0, 6.251, -1.775], [3.038, 6.251, -1.775], [-3.038, 6.251, -1.775], [-6.076, 6.251, -1.775], [0.0, 4.341, -1.445], [3.038, 4.341, -1.445], [-3.038, 4.341, -1.445], [-1.519, 10.469, -1.445], [0.0, 9.476, -1.156], [-1.519, 3.348, -1.156], [-3.038, 9.476, -1.156], [1.519, 3.348, -1.156], [0.0, 0.476, -0.616], [-4.557, 6.604, -0.616], [1.519, 6.604, -0.616], [-1.519, 6.604, -0.616], [0.0, 9.008, 0.616], [-1.519, 2.88, 0.616], [-3.038, 9.008, 0.616], [1.519, 2.88, 0.616], [0.0, 0.008, 1.156], [-4.557, 6.136, 1.156], [1.519, 6.136, 1.156], [-1.519, 6.136, 1.156], [0.0, 5.143, 1.445], [3.038, 5.143, 1.445], [-3.038, 5.143, 1.445], [-6.076, 5.143, 1.445], [0.0, 3.233, 1.775], [-4.557, 9.361, 1.775], [-3.038, 3.233, 1.775], [-1.519, 9.361, 1.775], [0.0, 1.343, 2.462], [-4.557, 7.471, 2.462], [1.519, 7.471, 2.462], [-1.519, 7.471, 2.462], [0.0, 9.527, 3.178], [-1.519, 3.399, 3.178], [-3.038, 9.527, 3.178], [1.519, 3.399, 3.178], [0.0, 7.636, 3.866], [-1.519, 1.509, 3.866], [-3.038, 7.636, 3.866], [-6.076, 7.636, 3.866], [0.0, 5.727, 4.196], [3.038, 5.727, 4.196], [-3.038, 5.727, 4.196], [-6.076, 5.727, 4.196], [-4.557, 4.734, 4.484], [-1.519, 4.734, 4.484], [-3.038, 10.861, 4.484], [1.519, 4.734, 4.484], [0.002, 1.865, 5.026], [-4.558, 7.996, 5.016], [1.519, 7.993, 5.023], [-1.519, 7.99, 5.022], [-4.564, 4.269, 6.256], [-1.511, 4.273, 6.271], [-3.043, 10.405, 6.264], [1.522, 4.28, 6.27], [-4.556, 7.499, 6.771], [-1.516, 7.495, 6.785], [-0.004, 1.402, 6.798], [1.52, 7.522, 6.794], [-3.037, 6.512, 7.056], [3.04, 6.542, 7.09], [-6.083, 6.537, 7.098], [0.006, 6.521, 7.083], [-1.524, 10.763, 7.415], [-3.04, 4.611, 7.421], [3.037, 4.637, 7.431], [0.01, 4.622, 7.443], [-1.522, 8.851, 8.075], [-4.568, 8.828, 8.079], [-3.043, 2.728, 8.097], [0.023, 2.729, 8.113], [-4.565, 4.79, 8.799], [-3.071, 10.899, 8.826], [1.564, 4.793, 8.86], [-1.509, 4.753, 8.866], [-3.025, 8.96, 9.434], [-0.027, 8.991, 9.447], [1.546, 2.82, 9.461], [-1.507, 2.912, 9.549], [-2.974, 7.047, 9.733], [3.046, 7.151, 9.829], [-0.036, 7.074, 9.774], [-6.12, 7.01, 9.882], [-4.517, 6.1, 10.144], [1.524, 6.134, 10.189], [-3.11, 12.15, 10.236], [-1.506, 6.045, 10.27], [-1.556, 9.404, 10.596], [-4.506, 9.126, 10.613], [0.119, 3.244, 10.639], [-3.131, 3.178, 10.629], [3.375, 5.272, 12.402], [-1.711, 10.23, 12.459], [-4.075, 5.797, 12.528], [-1.543, 4.892, 12.521], [-4.242, 8.642, 12.558], [0.852, 6.323, 12.578], [0.756, 3.534, 12.573], [0.874, 9.215, 12.592], [-6.513, 6.918, 12.624], [-1.666, 7.541, 12.671], [-1.41, 1.799, 12.742], [1.689, 4.969, 14.785], [-3.413, 10.02, 14.797], [-3.334, 7.27, 14.815], [-5.677, 5.529, 14.796], [-0.881, 8.948, 14.829], [-5.827, 8.353, 14.854], [-3.129, 4.513, 14.887], [-0.795, 6.173, 14.897], [-0.704, 3.363, 14.915], [-0.554, 0.514, 14.943], [1.529, 7.788, 14.929], [2.552, 3.669, 17.07], [2.417, 6.431, 17.148], [-0.05, 7.593, 17.135], [-2.548, 8.681, 17.084], [0.206, 1.997, 17.162], [-2.271, 3.129, 17.15], [-4.778, 4.24, 17.069], [-2.704, 11.445, 17.112], [0.068, 4.797, 17.108], [-2.424, 5.918, 17.123], [-4.904, 7.018, 17.06], [3.307, 5.135, 19.412], [-1.383, 1.777, 19.417], [0.699, 9.012, 19.354], [-1.796, 10.145, 19.347], [0.978, 3.485, 19.364], [-1.516, 4.563, 19.382], [-4.023, 5.678, 19.314], [-6.495, 6.806, 19.341], [0.809, 6.24, 19.378], [-1.672, 7.349, 19.336], [-4.14, 8.503, 19.332]]}}, {"contact_face": "(111)", "contact_strains_percent": [6.1, -5.1], "area_angstrom2": 74.5, "formula": "Ga64O96Pt66", "electron_barrier_eV": 1.52, "hole_barrier_eV": 2.67, "interface_energy_J_per_m2": 1.81, "k_mesh": [4, 4, 1], "largest_force_eV_per_angstrom": 0.076, "relaxation_settled": true, "thickest_mixed_layer_angstrom": 0.0, "contact_atoms": 66, "contact_atoms_over_3.6_angstrom_from_the_semiconductors": 44, "structure_from_the_learned_potential": {"lattice_angstrom": [[4.557, 6.128, 0.0], [-7.596, 6.128, 0.0], [2.054, -0.606, 36.593]], "species": ["Pt", "Pt", "Pt", "Pt", "Pt", "Pt", "Pt", "Pt", "Pt", "Pt", "Pt", "Pt", "Pt", "Pt", "Pt", "Pt", "Pt", "Pt", "Pt", "Pt", "Pt", "Pt", "O", "O", "O", "O", "Ga", "Ga", "Ga", "Ga", "O", "O", "O", "O", "Ga", "Ga", "Ga", "Ga", "O", "O", "O", "O", "O", "O", "O", "O", "Ga", "Ga", "Ga", "Ga", "O", "O", "O", "O", "Ga", "Ga", "Ga", "Ga", "O", "O", "O", "O", "O", "O", "O", "O", "Ga", "Ga", "Ga", "Ga", "O", "O", "O", "O", "Ga", "Ga", "Ga", "Ga", "O", "O", "O", "O", "O", "O", "O", "O", "Ga", "Ga", "Ga", "Ga", "O", "O", "O", "O", "Ga", "Ga", "Ga", "Ga", "O", "O", "O", "O", "O", "O", "O", "O", "Ga", "Ga", "Ga", "Ga", "O", "O", "O", "O", "Ga", "Ga", "Ga", "Ga", "O", "O", "O", "O", "O", "O", "O", "O", "Ga", "Ga", "Ga", "Ga", "O", "O", "O", "O", "Ga", "Ga", "Ga", "Ga", "O", "O", "O", "O", "O", "O", "O", "O", "Ga", "Ga", "Ga", "Ga", "O", "O", "O", "O", "Ga", "Ga", "Ga", "Ga", "O", "O", "O", "O", "O", "O", "O", "O", "Ga", "Ga", "Ga", "Ga", "O", "O", "O", "O", "Ga", "Ga", "Ga", "Ga", "O", "O", "O", "O", "Pt", "Pt", "Pt", "Pt", "Pt", "Pt", "Pt", "Pt", "Pt", "Pt", "Pt", "Pt", "Pt", "Pt", "Pt", "Pt", "Pt", "Pt", "Pt", "Pt", "Pt", "Pt", "Pt", "Pt", "Pt", "Pt", "Pt", "Pt", "Pt", "Pt", "Pt", "Pt", "Pt", "Pt", "Pt", "Pt", "Pt", "Pt", "Pt", "Pt", "Pt", "Pt", "Pt", "Pt"], "cartesian_positions_angstrom": [[-2.605, 7.065, -15.009], [-4.285, 9.349, -14.97], [0.044, 7.586, -14.992], [-1.625, 9.827, -14.98], [-5.19, 6.393, -14.91], [-1.872, 1.991, -14.882], [-0.948, 4.837, -14.858], [4.319, 5.928, -14.862], [-3.529, 4.209, -14.892], [1.662, 5.398, -14.86], [0.735, 2.492, -14.77], [-4.092, 7.784, -12.806], [-1.456, 8.115, -12.749], [1.202, 8.506, -12.676], [-6.531, 6.781, -12.576], [-2.544, 5.546, -12.584], [0.201, 5.89, -12.569], [-0.848, 3.322, -12.553], [2.946, 6.453, -12.566], [1.829, 3.73, -12.55], [-3.094, 10.312, -12.532], [-4.984, 4.487, -12.516], [-2.982, 6.114, -10.649], [-6.131, 6.382, -10.633], [0.028, 6.154, -10.585], [3.015, 6.326, -10.578], [-0.038, 9.603, -10.268], [-3.041, 9.552, -10.21], [-1.484, 3.392, -10.172], [1.545, 3.363, -10.161], [1.48, 8.571, -9.96], [-1.515, 8.504, -9.943], [-4.508, 8.489, -9.817], [0.019, 2.412, -9.718], [-4.545, 6.588, -9.528], [-1.509, 6.589, -9.498], [1.506, 6.622, -9.458], [-0.012, 0.5, -9.433], [-4.588, 4.713, -8.854], [-3.04, 10.829, -8.828], [1.542, 4.674, -8.803], [-1.512, 4.671, -8.805], [-3.028, 6.744, -8.129], [0.0, 6.758, -8.113], [-6.073, 6.745, -8.082], [3.02, 6.763, -8.081], [-3.032, 4.846, -7.428], [0.006, 4.832, -7.417], [-1.525, 10.976, -7.423], [3.03, 4.836, -7.415], [-3.041, 2.934, -7.133], [-1.525, 9.06, -7.131], [-4.558, 9.061, -7.075], [0.003, 2.942, -7.034], [-3.04, 8.07, -6.803], [-0.005, 8.087, -6.796], [-6.074, 8.071, -6.778], [-1.522, 1.961, -6.773], [-3.043, 11.337, -6.265], [-4.552, 5.195, -6.273], [1.516, 5.226, -6.258], [-1.519, 5.22, -6.264], [-0.001, 7.616, -5.03], [-1.525, 1.475, -5.015], [-3.036, 7.604, -5.031], [-6.074, 7.591, -5.014], [-3.038, 10.878, -4.484], [-4.557, 4.751, -4.484], [1.519, 4.751, -4.484], [-1.519, 4.751, -4.484], [0.0, 3.757, -4.196], [-4.557, 9.885, -4.196], [-3.038, 3.757, -4.196], [-1.519, 9.885, -4.196], [0.0, 1.848, -3.866], [-4.557, 7.976, -3.866], [1.519, 7.976, -3.866], [-1.519, 7.976, -3.866], [-3.038, 12.213, -3.178], [-4.557, 6.085, -3.178], [1.519, 6.085, -3.178], [-1.519, 6.085, -3.178], [0.0, 8.141, -2.462], [-1.519, 2.013, -2.462], [-3.038, 8.141, -2.462], [-6.076, 8.141, -2.462], [0.0, 6.251, -1.775], [3.038, 6.251, -1.775], [-3.038, 6.251, -1.775], [-6.076, 6.251, -1.775], [0.0, 4.341, -1.445], [3.038, 4.341, -1.445], [-3.038, 4.341, -1.445], [-1.519, 10.469, -1.445], [0.0, 9.476, -1.156], [-1.519, 3.348, -1.156], [-3.038, 9.476, -1.156], [1.519, 3.348, -1.156], [0.0, 0.476, -0.616], [-4.557, 6.604, -0.616], [1.519, 6.604, -0.616], [-1.519, 6.604, -0.616], [0.0, 9.008, 0.616], [-1.519, 2.88, 0.616], [-3.038, 9.008, 0.616], [1.519, 2.88, 0.616], [0.0, 0.008, 1.156], [-4.557, 6.136, 1.156], [1.519, 6.136, 1.156], [-1.519, 6.136, 1.156], [0.0, 5.143, 1.445], [3.038, 5.143, 1.445], [-3.038, 5.143, 1.445], [-6.076, 5.143, 1.445], [0.0, 3.233, 1.775], [-4.557, 9.361, 1.775], [-3.038, 3.233, 1.775], [-1.519, 9.361, 1.775], [0.0, 1.343, 2.462], [-4.557, 7.471, 2.462], [1.519, 7.471, 2.462], [-1.519, 7.471, 2.462], [0.0, 9.527, 3.178], [-1.519, 3.399, 3.178], [-3.038, 9.527, 3.178], [1.519, 3.399, 3.178], [0.0, 7.636, 3.866], [-1.519, 1.509, 3.866], [-3.038, 7.636, 3.866], [-6.076, 7.636, 3.866], [0.0, 5.727, 4.196], [3.038, 5.727, 4.196], [-3.038, 5.727, 4.196], [-6.076, 5.727, 4.196], [-4.557, 4.734, 4.484], [-1.519, 4.734, 4.484], [-3.038, 10.861, 4.484], [1.519, 4.734, 4.484], [0.006, 1.882, 5.016], [-4.557, 7.997, 5.03], [1.517, 8.023, 5.014], [-1.522, 8.009, 5.031], [-4.564, 4.29, 6.274], [-1.516, 4.276, 6.266], [-3.039, 10.395, 6.265], [1.522, 4.26, 6.259], [0.004, 1.395, 6.773], [1.518, 7.542, 6.778], [-4.552, 7.525, 6.796], [-1.516, 7.542, 6.802], [3.036, 6.543, 7.033], [0.002, 6.552, 7.074], [-3.032, 6.553, 7.132], [-6.073, 6.551, 7.135], [0.007, 4.649, 7.416], [-3.034, 4.636, 7.424], [3.031, 4.652, 7.418], [-1.526, 10.766, 7.429], [0.017, 2.722, 8.081], [-3.043, 2.739, 8.082], [-4.559, 8.853, 8.114], [-1.53, 8.867, 8.129], [-3.046, 10.942, 8.804], [1.494, 4.812, 8.802], [-1.519, 4.783, 8.828], [-4.527, 4.771, 8.854], [-1.509, 2.854, 9.432], [1.53, 2.863, 9.456], [-3.05, 9.023, 9.497], [-0.014, 9.021, 9.527], [3.022, 7.071, 9.719], [-0.05, 7.121, 9.819], [-3.042, 7.109, 9.949], [-6.038, 7.042, 9.969], [1.496, 6.121, 10.161], [-3.072, 12.217, 10.174], [-1.516, 6.059, 10.21], [-4.518, 6.007, 10.269], [0.022, 3.164, 10.575], [-4.588, 9.465, 10.582], [-2.985, 3.099, 10.633], [-1.578, 9.505, 10.646], [-4.143, 4.993, 12.519], [-1.478, 5.297, 12.532], [3.875, 6.153, 12.552], [1.197, 5.744, 12.547], [0.088, 3.038, 12.559], [-4.763, 9.715, 12.565], [-2.02, 10.06, 12.581], [-2.592, 2.705, 12.575], [-5.771, 7.102, 12.668], [-3.11, 7.492, 12.745], [-0.473, 7.822, 12.806], [2.293, 6.978, 14.769], [1.363, 4.072, 14.857], [-1.291, 3.544, 14.859], [-5.596, 5.262, 14.893], [-3.621, 10.763, 14.858], [0.343, 1.351, 14.878], [0.624, 9.205, 14.912], [-2.944, 5.771, 14.982], [-4.612, 8.01, 14.986], [-0.284, 6.253, 14.97], [-1.963, 8.533, 15.007], [0.811, 7.473, 17.147], [-0.153, 4.665, 17.142], [-1.122, 1.879, 17.119], [-0.848, 9.733, 17.166], [-1.818, 6.901, 17.22], [-2.773, 4.13, 17.157], [-7.077, 5.801, 17.157], [-3.482, 9.172, 17.194], [-4.459, 6.363, 17.231], [2.452, 5.261, 17.098], [1.497, 2.467, 17.209], [-0.697, 8.088, 19.374], [-1.668, 5.255, 19.428], [-2.615, 2.497, 19.361], [-2.364, 10.326, 19.45], [-3.325, 7.517, 19.445], [-4.301, 4.732, 19.439], [3.582, 6.395, 19.38], [-4.968, 9.727, 19.493], [-5.951, 6.984, 19.47], [0.966, 5.816, 19.397], [0.004, 3.06, 19.433]]}, "structure_relaxed_in_r2scan": {"lattice_angstrom": [[4.557, 6.128, 0.0], [-7.596, 6.128, 0.0], [2.071, -0.537, 36.514]], "species": ["Pt", "Pt", "Pt", "Pt", "Pt", "Pt", "Pt", "Pt", "Pt", "Pt", "Pt", "Pt", "Pt", "Pt", "Pt", "Pt", "Pt", "Pt", "Pt", "Pt", "Pt", "Pt", "O", "O", "O", "O", "Ga", "Ga", "Ga", "Ga", "O", "O", "O", "O", "Ga", "Ga", "Ga", "Ga", "O", "O", "O", "O", "O", "O", "O", "O", "Ga", "Ga", "Ga", "Ga", "O", "O", "O", "O", "Ga", "Ga", "Ga", "Ga", "O", "O", "O", "O", "O", "O", "O", "O", "Ga", "Ga", "Ga", "Ga", "O", "O", "O", "O", "Ga", "Ga", "Ga", "Ga", "O", "O", "O", "O", "O", "O", "O", "O", "Ga", "Ga", "Ga", "Ga", "O", "O", "O", "O", "Ga", "Ga", "Ga", "Ga", "O", "O", "O", "O", "O", "O", "O", "O", "Ga", "Ga", "Ga", "Ga", "O", "O", "O", "O", "Ga", "Ga", "Ga", "Ga", "O", "O", "O", "O", "O", "O", "O", "O", "Ga", "Ga", "Ga", "Ga", "O", "O", "O", "O", "Ga", "Ga", "Ga", "Ga", "O", "O", "O", "O", "O", "O", "O", "O", "Ga", "Ga", "Ga", "Ga", "O", "O", "O", "O", "Ga", "Ga", "Ga", "Ga", "O", "O", "O", "O", "O", "O", "O", "O", "Ga", "Ga", "Ga", "Ga", "O", "O", "O", "O", "Ga", "Ga", "Ga", "Ga", "O", "O", "O", "O", "Pt", "Pt", "Pt", "Pt", "Pt", "Pt", "Pt", "Pt", "Pt", "Pt", "Pt", "Pt", "Pt", "Pt", "Pt", "Pt", "Pt", "Pt", "Pt", "Pt", "Pt", "Pt", "Pt", "Pt", "Pt", "Pt", "Pt", "Pt", "Pt", "Pt", "Pt", "Pt", "Pt", "Pt", "Pt", "Pt", "Pt", "Pt", "Pt", "Pt", "Pt", "Pt", "Pt", "Pt"], "cartesian_positions_angstrom": [[-2.609, 7.037, -15.002], [-4.283, 9.314, -14.948], [0.043, 7.551, -14.976], [-1.625, 9.781, -14.972], [-5.182, 6.372, -14.903], [-1.863, 1.972, -14.88], [-0.954, 4.815, -14.852], [4.331, 5.893, -14.834], [-3.533, 4.18, -14.901], [1.672, 5.371, -14.84], [0.729, 2.488, -14.751], [-4.09, 7.785, -12.783], [-1.442, 8.104, -12.744], [1.232, 8.484, -12.676], [-6.499, 6.68, -12.586], [-2.56, 5.569, -12.586], [0.237, 5.907, -12.573], [-0.865, 3.364, -12.564], [2.96, 6.408, -12.561], [1.839, 3.721, -12.559], [-3.09, 10.289, -12.526], [-4.96, 4.44, -12.539], [-2.983, 6.15, -10.648], [-6.135, 6.411, -10.61], [0.03, 6.189, -10.588], [3.016, 6.353, -10.566], [-0.051, 9.607, -10.268], [-3.049, 9.56, -10.196], [-1.489, 3.399, -10.187], [1.538, 3.361, -10.163], [1.472, 8.576, -9.97], [-1.524, 8.506, -9.943], [-4.511, 8.496, -9.8], [0.008, 2.427, -9.702], [-4.548, 6.595, -9.529], [-1.508, 6.595, -9.502], [1.505, 6.628, -9.46], [-0.015, 0.519, -9.43], [-4.587, 4.718, -8.852], [-3.042, 10.841, -8.818], [1.541, 4.685, -8.804], [-1.515, 4.683, -8.812], [-3.028, 6.754, -8.124], [0.001, 6.771, -8.109], [-6.075, 6.757, -8.073], [3.017, 6.776, -8.074], [-3.032, 4.861, -7.435], [0.007, 4.847, -7.424], [-1.526, 10.994, -7.424], [3.03, 4.853, -7.417], [-3.041, 2.95, -7.134], [-1.526, 9.076, -7.13], [-4.557, 9.078, -7.072], [0.003, 2.96, -7.03], [-3.04, 8.086, -6.806], [-0.005, 8.106, -6.798], [-6.074, 8.091, -6.78], [-1.522, 1.982, -6.775], [-3.042, 11.338, -6.259], [-4.552, 5.193, -6.27], [1.515, 5.224, -6.255], [-1.519, 5.215, -6.263], [-0.0, 7.634, -5.03], [-1.525, 1.493, -5.016], [-3.035, 7.621, -5.031], [-6.074, 7.609, -5.014], [-3.038, 10.878, -4.484], [-4.557, 4.751, -4.484], [1.519, 4.751, -4.484], [-1.519, 4.751, -4.484], [0.0, 3.757, -4.196], [-4.557, 9.885, -4.196], [-3.038, 3.757, -4.196], [-1.519, 9.885, -4.196], [0.0, 1.848, -3.866], [-4.557, 7.976, -3.866], [1.519, 7.976, -3.866], [-1.519, 7.976, -3.866], [-3.038, 12.213, -3.178], [-4.557, 6.085, -3.178], [1.519, 6.085, -3.178], [-1.519, 6.085, -3.178], [0.0, 8.141, -2.462], [-1.519, 2.013, -2.462], [-3.038, 8.141, -2.462], [-6.076, 8.141, -2.462], [0.0, 6.251, -1.775], [3.038, 6.251, -1.775], [-3.038, 6.251, -1.775], [-6.076, 6.251, -1.775], [0.0, 4.341, -1.445], [3.038, 4.341, -1.445], [-3.038, 4.341, -1.445], [-1.519, 10.469, -1.445], [0.0, 9.476, -1.156], [-1.519, 3.348, -1.156], [-3.038, 9.476, -1.156], [1.519, 3.348, -1.156], [0.0, 0.476, -0.616], [-4.557, 6.604, -0.616], [1.519, 6.604, -0.616], [-1.519, 6.604, -0.616], [0.0, 9.008, 0.616], [-1.519, 2.88, 0.616], [-3.038, 9.008, 0.616], [1.519, 2.88, 0.616], [0.0, 0.008, 1.156], [-4.557, 6.136, 1.156], [1.519, 6.136, 1.156], [-1.519, 6.136, 1.156], [0.0, 5.143, 1.445], [3.038, 5.143, 1.445], [-3.038, 5.143, 1.445], [-6.076, 5.143, 1.445], [0.0, 3.233, 1.775], [-4.557, 9.361, 1.775], [-3.038, 3.233, 1.775], [-1.519, 9.361, 1.775], [0.0, 1.343, 2.462], [-4.557, 7.471, 2.462], [1.519, 7.471, 2.462], [-1.519, 7.471, 2.462], [0.0, 9.527, 3.178], [-1.519, 3.399, 3.178], [-3.038, 9.527, 3.178], [1.519, 3.399, 3.178], [0.0, 7.636, 3.866], [-1.519, 1.509, 3.866], [-3.038, 7.636, 3.866], [-6.076, 7.636, 3.866], [0.0, 5.727, 4.196], [3.038, 5.727, 4.196], [-3.038, 5.727, 4.196], [-6.076, 5.727, 4.196], [-4.557, 4.734, 4.484], [-1.519, 4.734, 4.484], [-3.038, 10.861, 4.484], [1.519, 4.734, 4.484], [0.005, 1.862, 5.017], [-4.558, 7.977, 5.031], [1.517, 8.002, 5.014], [-1.522, 7.989, 5.031], [-4.565, 4.29, 6.271], [-1.517, 4.273, 6.26], [-3.04, 10.395, 6.263], [1.522, 4.258, 6.256], [0.001, 1.372, 6.776], [1.515, 7.518, 6.78], [-4.554, 7.504, 6.798], [-1.519, 7.523, 6.806], [3.033, 6.522, 7.032], [-0.002, 6.532, 7.074], [-3.034, 6.534, 7.132], [-6.076, 6.532, 7.135], [0.006, 4.628, 7.418], [-3.034, 4.615, 7.425], [3.029, 4.634, 7.425], [-1.528, 10.748, 7.436], [0.018, 2.705, 8.075], [-3.044, 2.724, 8.073], [-4.562, 8.837, 8.11], [-1.533, 8.854, 8.125], [-3.047, 10.926, 8.812], [1.493, 4.796, 8.805], [-1.518, 4.767, 8.82], [-4.532, 4.762, 8.853], [-1.509, 2.832, 9.431], [1.528, 2.852, 9.461], [-3.055, 9.013, 9.503], [-0.015, 9.012, 9.531], [3.024, 7.053, 9.703], [-0.052, 7.111, 9.805], [-3.039, 7.102, 9.948], [-6.035, 7.03, 9.975], [1.495, 6.119, 10.166], [-3.075, 12.208, 10.19], [-1.514, 6.046, 10.2], [-4.512, 5.999, 10.27], [0.017, 3.123, 10.568], [-4.592, 9.417, 10.59], [-2.986, 3.066, 10.611], [-1.581, 9.458, 10.649], [-4.163, 5.034, 12.541], [-1.475, 5.31, 12.529], [3.901, 6.1, 12.568], [1.194, 5.747, 12.562], [0.071, 3.068, 12.563], [-4.8, 9.691, 12.576], [-2.0, 10.025, 12.592], [-2.624, 2.796, 12.587], [-5.796, 7.118, 12.677], [-3.122, 7.495, 12.746], [-0.472, 7.81, 12.792], [2.302, 6.967, 14.758], [1.357, 4.084, 14.843], [-1.301, 3.562, 14.837], [-5.59, 5.273, 14.905], [-3.614, 10.769, 14.859], [0.336, 1.353, 14.884], [0.618, 9.21, 14.909], [-2.942, 5.803, 14.975], [-4.609, 8.031, 14.979], [-0.283, 6.268, 14.954], [-1.957, 8.545, 15.009], [0.816, 7.495, 17.103], [-0.15, 4.669, 17.11], [-1.122, 1.903, 17.082], [-0.842, 9.763, 17.149], [-1.803, 6.91, 17.198], [-2.774, 4.156, 17.12], [-7.071, 5.825, 17.143], [-3.468, 9.181, 17.178], [-4.451, 6.395, 17.218], [2.46, 5.273, 17.075], [1.506, 2.49, 17.181], [-0.691, 8.125, 19.322], [-1.652, 5.272, 19.372], [-2.602, 2.512, 19.3], [-2.344, 10.367, 19.408], [-3.31, 7.54, 19.417], [-4.277, 4.753, 19.398], [3.595, 6.417, 19.338], [-4.955, 9.76, 19.446], [-5.93, 7.005, 19.435], [0.973, 5.852, 19.342], [0.019, 3.082, 19.375]]}}, {"contact_face": "(100)", "contact_strains_percent": [5.9, 0.7], "area_angstrom2": 74.5, "formula": "Ga64O96Pt63", "electron_barrier_eV": 1.41, "hole_barrier_eV": 2.77, "interface_energy_J_per_m2": 2.02, "k_mesh": [4, 2, 1], "largest_force_eV_per_angstrom": 0.112, "relaxation_settled": true, "thickest_mixed_layer_angstrom": 0.0, "contact_atoms": 63, "contact_atoms_over_3.6_angstrom_from_the_semiconductors": 45, "structure_from_the_learned_potential": {"lattice_angstrom": [[-1.519, 6.128, 0.0], [-12.153, 0.0, 0.0], [-1.941, -0.408, 36.159]], "species": ["Pt", "Pt", "Pt", "Pt", "Pt", "Pt", "Pt", "Pt", "Pt", "Pt", "Pt", "Pt", "Pt", "Pt", "Pt", "Pt", "Pt", "Pt", "O", "O", "O", "O", "Ga", "Ga", "Ga", "Ga", "O", "O", "O", "O", "Ga", "Ga", "Ga", "Ga", "O", "O", "O", "O", "O", "O", "O", "O", "Ga", "Ga", "Ga", "Ga", "O", "O", "O", "O", "Ga", "Ga", "Ga", "Ga", "O", "O", "O", "O", "O", "O", "O", "O", "Ga", "Ga", "Ga", "Ga", "O", "O", "O", "O", "Ga", "Ga", "Ga", "Ga", "O", "O", "O", "O", "O", "O", "O", "O", "Ga", "Ga", "Ga", "Ga", "O", "O", "O", "O", "Ga", "Ga", "Ga", "Ga", "O", "O", "O", "O", "O", "O", "O", "O", "Ga", "Ga", "Ga", "Ga", "O", "O", "O", "O", "Ga", "Ga", "Ga", "Ga", "O", "O", "O", "O", "O", "O", "O", "O", "Ga", "Ga", "Ga", "Ga", "O", "O", "O", "O", "Ga", "Ga", "Ga", "Ga", "O", "O", "O", "O", "O", "O", "O", "O", "Ga", "Ga", "Ga", "Ga", "O", "O", "O", "O", "Ga", "Ga", "Ga", "Ga", "O", "O", "O", "O", "O", "O", "O", "O", "Ga", "Ga", "Ga", "Ga", "O", "O", "O", "O", "Ga", "Ga", "Ga", "Ga", "O", "O", "O", "O", "Pt", "Pt", "Pt", "Pt", "Pt", "Pt", "Pt", "Pt", "Pt", "Pt", "Pt", "Pt", "Pt", "Pt", "Pt", "Pt", "Pt", "Pt", "Pt", "Pt", "Pt", "Pt", "Pt", "Pt", "Pt", "Pt", "Pt", "Pt", "Pt", "Pt", "Pt", "Pt", "Pt", "Pt", "Pt", "Pt", "Pt", "Pt", "Pt", "Pt", "Pt", "Pt", "Pt", "Pt", "Pt"], "cartesian_positions_angstrom": [[-12.129, 1.557, -14.457], [-2.131, 4.999, -14.471], [-2.806, 2.227, -14.426], [-4.965, 5.645, -14.36], [-11.347, 4.299, -14.315], [-5.605, 2.907, -14.255], [-6.201, 0.034, -14.196], [-8.386, 3.484, -14.177], [-9.02, 0.746, -14.16], [-10.421, 2.53, -12.625], [-12.718, 6.021, -12.571], [-1.081, 3.36, -12.553], [-1.73, 0.697, -12.478], [-7.189, 1.822, -12.403], [-4.406, 1.33, -12.438], [-3.773, 4.005, -12.449], [-9.208, 4.848, -12.08], [-6.43, 4.508, -12.076], [-7.58, 0.337, -10.794], [-4.59, 0.107, -10.758], [-10.652, 0.08, -10.639], [-1.541, 0.135, -10.575], [-10.587, 3.412, -10.252], [-4.575, 3.395, -10.193], [-7.584, 3.377, -10.177], [-1.53, 3.352, -10.151], [-12.106, 2.411, -9.806], [-9.097, 2.377, -9.796], [-3.061, 2.367, -9.766], [-6.052, 2.368, -9.723], [-9.128, 0.483, -9.518], [-6.084, 0.479, -9.46], [-12.139, 0.49, -9.466], [-3.036, 0.473, -9.424], [-10.609, 4.72, -8.881], [-7.609, 4.723, -8.844], [-4.584, 4.705, -8.826], [-1.538, 4.686, -8.829], [-7.605, 0.622, -8.12], [-4.557, 0.617, -8.107], [-10.632, 0.616, -8.101], [-1.506, 0.623, -8.066], [-9.119, 4.847, -7.425], [-12.155, 4.848, -7.427], [-6.078, 4.838, -7.405], [-3.036, 4.846, -7.408], [-9.115, 2.944, -7.09], [-12.15, 2.948, -7.09], [-3.042, 2.944, -7.07], [-6.085, 2.942, -7.06], [-7.603, 1.945, -6.792], [-4.561, 1.955, -6.787], [-10.634, 1.954, -6.793], [-1.517, 1.964, -6.773], [-1.514, 5.212, -6.263], [-10.634, 5.21, -6.274], [-7.599, 5.221, -6.268], [-4.559, 5.219, -6.262], [-10.634, 1.477, -5.027], [-7.599, 1.47, -5.026], [-4.558, 1.47, -5.024], [-1.518, 1.474, -5.017], [-1.519, 4.751, -4.484], [-10.634, 4.751, -4.484], [-7.596, 4.751, -4.484], [-4.557, 4.751, -4.484], [-12.153, 3.757, -4.196], [-9.115, 3.757, -4.196], [-6.076, 3.757, -4.196], [-3.038, 3.757, -4.196], [-12.153, 1.848, -3.866], [-9.115, 1.848, -3.866], [-6.076, 1.848, -3.866], [-3.038, 1.848, -3.866], [-1.519, 6.085, -3.178], [-10.634, 6.085, -3.178], [-7.596, 6.085, -3.178], [-4.557, 6.085, -3.178], [-10.634, 2.013, -2.462], [-7.596, 2.013, -2.462], [-4.557, 2.013, -2.462], [-1.519, 2.013, -2.462], [-10.634, 0.123, -1.775], [-7.596, 0.123, -1.775], [-4.557, 0.123, -1.775], [-1.519, 0.123, -1.775], [-12.153, 4.341, -1.445], [-9.115, 4.341, -1.445], [-6.076, 4.341, -1.445], [-3.038, 4.341, -1.445], [-10.634, 3.348, -1.156], [-7.596, 3.348, -1.156], [-4.557, 3.348, -1.156], [-1.519, 3.348, -1.156], [-12.153, 0.476, -0.616], [-9.115, 0.476, -0.616], [-6.076, 0.476, -0.616], [-3.038, 0.476, -0.616], [-10.634, 2.88, 0.616], [-7.596, 2.88, 0.616], [-4.557, 2.88, 0.616], [-1.519, 2.88, 0.616], [-12.153, 0.008, 1.156], [-9.115, 0.008, 1.156], [-6.076, 0.008, 1.156], [-3.038, 0.008, 1.156], [-12.153, 5.143, 1.445], [-9.115, 5.143, 1.445], [-6.076, 5.143, 1.445], [-3.038, 5.143, 1.445], [-12.153, 3.233, 1.775], [-9.115, 3.233, 1.775], [-6.076, 3.233, 1.775], [-3.038, 3.233, 1.775], [-12.153, 1.343, 2.462], [-9.115, 1.343, 2.462], [-6.076, 1.343, 2.462], [-3.038, 1.343, 2.462], [-10.634, 3.399, 3.178], [-7.596, 3.399, 3.178], [-4.557, 3.399, 3.178], [-1.519, 3.399, 3.178], [-10.634, 1.509, 3.866], [-7.596, 1.509, 3.866], [-4.557, 1.509, 3.866], [-1.519, 1.509, 3.866], [-12.153, 5.727, 4.196], [-9.115, 5.727, 4.196], [-6.076, 5.727, 4.196], [-3.038, 5.727, 4.196], [-10.634, 4.734, 4.484], [-7.596, 4.734, 4.484], [-4.557, 4.734, 4.484], [-1.519, 4.734, 4.484], [-12.152, 1.888, 5.024], [-9.112, 1.888, 5.026], [-6.076, 1.88, 5.027], [-3.04, 1.883, 5.016], [-10.63, 4.265, 6.268], [-7.596, 4.277, 6.275], [-4.564, 4.275, 6.264], [-1.518, 4.266, 6.262], [-3.039, 1.391, 6.772], [-6.076, 1.402, 6.793], [-12.148, 1.402, 6.787], [-9.106, 1.411, 6.792], [-10.625, 0.414, 7.056], [-1.514, 0.412, 7.065], [-7.595, 0.412, 7.087], [-4.56, 0.409, 7.091], [-3.042, 4.638, 7.409], [-12.153, 4.646, 7.405], [-6.076, 4.637, 7.428], [-9.111, 4.637, 7.426], [-3.053, 2.733, 8.064], [-6.078, 2.74, 8.1], [-12.154, 2.74, 8.106], [-9.107, 2.735, 8.119], [-4.54, 4.799, 8.83], [-1.493, 4.777, 8.824], [-10.624, 4.759, 8.845], [-7.623, 4.766, 8.882], [-1.523, 2.88, 9.422], [-4.574, 2.865, 9.464], [-10.628, 2.876, 9.462], [-7.585, 2.874, 9.518], [-10.658, 0.987, 9.715], [-1.496, 0.987, 9.758], [-7.613, 0.98, 9.792], [-4.605, 0.944, 9.81], [-4.545, 6.132, 10.152], [-10.645, 6.108, 10.173], [-13.654, 6.091, 10.188], [-7.644, 6.073, 10.253], [-3.017, 3.212, 10.574], [-6.06, 3.281, 10.637], [-12.123, 3.24, 10.762], [-9.134, 3.02, 10.796], [-11.806, 4.975, 12.069], [-9.034, 4.638, 12.083], [-2.312, 5.474, 12.437], [-12.295, 2.014, 12.435], [-9.504, 1.523, 12.407], [-2.831, 2.665, 12.477], [-5.01, 6.128, 12.553], [-5.522, 3.466, 12.568], [-6.313, 0.831, 12.63], [-10.513, 3.314, 14.193], [-7.696, 2.614, 14.169], [-9.856, 5.997, 14.186], [-11.116, 0.449, 14.252], [-6.894, 5.188, 14.315], [-1.117, 3.836, 14.351], [-1.758, 1.129, 14.42], [-3.953, 4.488, 14.466], [-4.593, 1.803, 14.454], [-9.371, 1.528, 16.12], [-12.141, 2.147, 16.241], [-2.866, 2.823, 16.325], [-5.908, 3.541, 16.174], [-8.759, 4.258, 16.089], [-11.511, 4.909, 16.159], [-2.133, 5.535, 16.271], [-3.557, 0.114, 16.28], [-6.534, 0.833, 16.126], [-10.403, 3.176, 18.104], [-1.028, 3.836, 18.147], [-4.012, 4.539, 18.078], [-6.998, 5.241, 18.01], [-9.778, 5.898, 18.055], [-10.995, 0.446, 18.128], [-1.727, 1.1, 18.131], [-4.781, 1.852, 18.028], [-7.667, 2.501, 18.031], [-11.423, 4.82, 20.07], [-2.117, 5.538, 19.986], [-3.641, 0.126, 19.83], [-6.519, 0.802, 19.917], [-9.288, 1.418, 20.044], [-12.126, 2.117, 20.034], [-2.951, 2.837, 19.877], [-5.895, 3.542, 19.884], [-8.671, 4.165, 19.996]]}, "structure_relaxed_in_r2scan": {"lattice_angstrom": [[-1.519, 6.128, 0.0], [-12.153, 0.0, 0.0], [-1.951, -0.393, 36.105]], "species": ["Pt", "Pt", "Pt", "Pt", "Pt", "Pt", "Pt", "Pt", "Pt", "Pt", "Pt", "Pt", "Pt", "Pt", "Pt", "Pt", "Pt", "Pt", "O", "O", "O", "O", "Ga", "Ga", "Ga", "Ga", "O", "O", "O", "O", "Ga", "Ga", "Ga", "Ga", "O", "O", "O", "O", "O", "O", "O", "O", "Ga", "Ga", "Ga", "Ga", "O", "O", "O", "O", "Ga", "Ga", "Ga", "Ga", "O", "O", "O", "O", "O", "O", "O", "O", "Ga", "Ga", "Ga", "Ga", "O", "O", "O", "O", "Ga", "Ga", "Ga", "Ga", "O", "O", "O", "O", "O", "O", "O", "O", "Ga", "Ga", "Ga", "Ga", "O", "O", "O", "O", "Ga", "Ga", "Ga", "Ga", "O", "O", "O", "O", "O", "O", "O", "O", "Ga", "Ga", "Ga", "Ga", "O", "O", "O", "O", "Ga", "Ga", "Ga", "Ga", "O", "O", "O", "O", "O", "O", "O", "O", "Ga", "Ga", "Ga", "Ga", "O", "O", "O", "O", "Ga", "Ga", "Ga", "Ga", "O", "O", "O", "O", "O", "O", "O", "O", "Ga", "Ga", "Ga", "Ga", "O", "O", "O", "O", "Ga", "Ga", "Ga", "Ga", "O", "O", "O", "O", "O", "O", "O", "O", "Ga", "Ga", "Ga", "Ga", "O", "O", "O", "O", "Ga", "Ga", "Ga", "Ga", "O", "O", "O", "O", "Pt", "Pt", "Pt", "Pt", "Pt", "Pt", "Pt", "Pt", "Pt", "Pt", "Pt", "Pt", "Pt", "Pt", "Pt", "Pt", "Pt", "Pt", "Pt", "Pt", "Pt", "Pt", "Pt", "Pt", "Pt", "Pt", "Pt", "Pt", "Pt", "Pt", "Pt", "Pt", "Pt", "Pt", "Pt", "Pt", "Pt", "Pt", "Pt", "Pt", "Pt", "Pt", "Pt", "Pt", "Pt"], "cartesian_positions_angstrom": [[-12.103, 1.55, -14.448], [-2.091, 4.991, -14.455], [-2.784, 2.216, -14.417], [-4.944, 5.635, -14.356], [-11.347, 4.328, -14.34], [-5.615, 2.902, -14.27], [-6.183, 0.05, -14.198], [-8.396, 3.503, -14.209], [-9.003, 0.784, -14.181], [-10.439, 2.549, -12.624], [-12.642, 6.003, -12.547], [-1.043, 3.33, -12.572], [-1.686, 0.598, -12.484], [-7.171, 1.83, -12.388], [-4.354, 1.324, -12.431], [-3.751, 3.977, -12.462], [-9.186, 4.881, -12.133], [-6.414, 4.507, -12.092], [-7.592, 0.333, -10.776], [-4.599, 0.11, -10.759], [-10.66, 0.12, -10.61], [-1.538, 0.199, -10.547], [-10.59, 3.414, -10.255], [-4.576, 3.392, -10.202], [-7.582, 3.382, -10.201], [-1.536, 3.343, -10.162], [-12.108, 2.431, -9.756], [-9.094, 2.394, -9.779], [-3.07, 2.374, -9.731], [-6.056, 2.372, -9.709], [-9.129, 0.5, -9.509], [-6.093, 0.482, -9.461], [-12.145, 0.513, -9.445], [-3.045, 0.48, -9.421], [-10.612, 4.728, -8.881], [-7.61, 4.722, -8.849], [-4.587, 4.708, -8.829], [-1.54, 4.691, -8.829], [-7.605, 0.629, -8.113], [-4.565, 0.621, -8.105], [-10.633, 0.626, -8.088], [-1.515, 0.629, -8.053], [-9.123, 4.855, -7.433], [-12.157, 4.854, -7.436], [-6.081, 4.845, -7.413], [-3.035, 4.854, -7.414], [-9.117, 2.955, -7.083], [-12.152, 2.96, -7.069], [-3.046, 2.955, -7.056], [-6.086, 2.952, -7.058], [-7.605, 1.959, -6.793], [-4.564, 1.966, -6.79], [-10.636, 1.969, -6.789], [-1.52, 1.979, -6.771], [-1.515, 5.206, -6.261], [-10.635, 5.202, -6.273], [-7.602, 5.212, -6.268], [-4.562, 5.211, -6.262], [-10.634, 1.49, -5.023], [-7.599, 1.485, -5.025], [-4.559, 1.484, -5.024], [-1.519, 1.486, -5.013], [-1.519, 4.751, -4.484], [-10.634, 4.751, -4.484], [-7.596, 4.751, -4.484], [-4.557, 4.751, -4.484], [-12.153, 3.757, -4.196], [-9.115, 3.757, -4.196], [-6.076, 3.757, -4.196], [-3.038, 3.757, -4.196], [-12.153, 1.848, -3.866], [-9.115, 1.848, -3.866], [-6.076, 1.848, -3.866], [-3.038, 1.848, -3.866], [-1.519, 6.085, -3.178], [-10.634, 6.085, -3.178], [-7.596, 6.085, -3.178], [-4.557, 6.085, -3.178], [-10.634, 2.013, -2.462], [-7.596, 2.013, -2.462], [-4.557, 2.013, -2.462], [-1.519, 2.013, -2.462], [-10.634, 0.123, -1.775], [-7.596, 0.123, -1.775], [-4.557, 0.123, -1.775], [-1.519, 0.123, -1.775], [-12.153, 4.341, -1.445], [-9.115, 4.341, -1.445], [-6.076, 4.341, -1.445], [-3.038, 4.341, -1.445], [-10.634, 3.348, -1.156], [-7.596, 3.348, -1.156], [-4.557, 3.348, -1.156], [-1.519, 3.348, -1.156], [-12.153, 0.476, -0.616], [-9.115, 0.476, -0.616], [-6.076, 0.476, -0.616], [-3.038, 0.476, -0.616], [-10.634, 2.88, 0.616], [-7.596, 2.88, 0.616], [-4.557, 2.88, 0.616], [-1.519, 2.88, 0.616], [-12.153, 0.008, 1.156], [-9.115, 0.008, 1.156], [-6.076, 0.008, 1.156], [-3.038, 0.008, 1.156], [-12.153, 5.143, 1.445], [-9.115, 5.143, 1.445], [-6.076, 5.143, 1.445], [-3.038, 5.143, 1.445], [-12.153, 3.233, 1.775], [-9.115, 3.233, 1.775], [-6.076, 3.233, 1.775], [-3.038, 3.233, 1.775], [-12.153, 1.343, 2.462], [-9.115, 1.343, 2.462], [-6.076, 1.343, 2.462], [-3.038, 1.343, 2.462], [-10.634, 3.399, 3.178], [-7.596, 3.399, 3.178], [-4.557, 3.399, 3.178], [-1.519, 3.399, 3.178], [-10.634, 1.509, 3.866], [-7.596, 1.509, 3.866], [-4.557, 1.509, 3.866], [-1.519, 1.509, 3.866], [-12.153, 5.727, 4.196], [-9.115, 5.727, 4.196], [-6.076, 5.727, 4.196], [-3.038, 5.727, 4.196], [-10.634, 4.734, 4.484], [-7.596, 4.734, 4.484], [-4.557, 4.734, 4.484], [-1.519, 4.734, 4.484], [-12.152, 1.872, 5.025], [-9.112, 1.871, 5.025], [-6.077, 1.866, 5.023], [-3.039, 1.869, 5.014], [-10.628, 4.272, 6.268], [-7.594, 4.281, 6.274], [-4.562, 4.277, 6.261], [-1.514, 4.273, 6.262], [-3.038, 1.377, 6.771], [-6.076, 1.386, 6.79], [-12.147, 1.389, 6.791], [-9.106, 1.396, 6.794], [-10.625, 0.404, 7.058], [-1.512, 0.4, 7.057], [-7.594, 0.4, 7.084], [-4.558, 0.395, 7.07], [-3.042, 4.63, 7.415], [-12.149, 4.638, 7.414], [-6.073, 4.629, 7.437], [-9.107, 4.628, 7.434], [-3.044, 2.726, 8.054], [-6.079, 2.729, 8.088], [-12.147, 2.734, 8.106], [-9.106, 2.726, 8.114], [-4.537, 4.792, 8.83], [-1.491, 4.774, 8.83], [-10.62, 4.761, 8.85], [-7.62, 4.755, 8.883], [-1.514, 2.874, 9.422], [-4.567, 2.842, 9.447], [-10.619, 2.872, 9.462], [-7.583, 2.854, 9.511], [-10.656, 0.982, 9.711], [-1.489, 0.98, 9.734], [-7.618, 0.96, 9.781], [-4.603, 0.925, 9.758], [-4.542, 6.14, 10.164], [-10.65, 6.101, 10.202], [-13.656, 6.09, 10.204], [-7.64, 6.07, 10.257], [-3.021, 3.155, 10.549], [-6.052, 3.234, 10.612], [-12.113, 3.243, 10.762], [-9.12, 3.02, 10.778], [-11.816, 4.973, 12.093], [-9.046, 4.598, 12.137], [-2.326, 5.504, 12.464], [-12.355, 2.028, 12.434], [-9.538, 1.521, 12.392], [-2.872, 2.753, 12.487], [-5.035, 6.149, 12.574], [-5.589, 3.475, 12.55], [-6.272, 0.8, 12.627], [-10.528, 3.3, 14.202], [-7.706, 2.565, 14.186], [-9.834, 5.975, 14.213], [-11.097, 0.449, 14.273], [-6.883, 5.15, 14.343], [-1.133, 3.844, 14.359], [-1.774, 1.136, 14.42], [-3.986, 4.488, 14.458], [-4.608, 1.801, 14.45], [-9.364, 1.513, 16.126], [-12.145, 2.147, 16.222], [-2.888, 2.831, 16.298], [-5.897, 3.511, 16.196], [-8.741, 4.231, 16.111], [-11.514, 4.904, 16.172], [-2.151, 5.551, 16.242], [-3.569, 0.108, 16.256], [-6.518, 0.812, 16.133], [-10.415, 3.194, 18.084], [-1.06, 3.847, 18.099], [-4.013, 4.543, 18.054], [-6.966, 5.239, 18.01], [-9.764, 5.891, 18.026], [-11.0, 0.47, 18.09], [-1.752, 1.112, 18.082], [-4.754, 1.846, 18.027], [-7.66, 2.487, 18.02], [-11.438, 4.854, 19.999], [-2.129, 5.574, 19.913], [-3.62, 0.128, 19.81], [-6.515, 0.811, 19.887], [-9.296, 1.444, 19.983], [-12.142, 2.144, 19.976], [-2.938, 2.85, 19.852], [-5.876, 3.536, 19.867], [-8.666, 4.182, 19.937]]}}], "notes_on_the_results": {"known_limit": "This design's search didn't favour stoichiometric faces.", "notes": ["the valence edge is the highest level on the k-mesh, without spin–orbit coupling, so the gap and the hole barrier may be a little over this method's converged values"]}, "run_times": ["structure search with the learned potential PET-MAD, 6 runs (169 to 230 atoms): 785 to 1,086 s each on 16 vCPUs (AMD EPYC, Intel Xeon).", "r²SCAN relaxation, 4 runs (223 to 226 atoms): 335 to 1,027 s each on 16 vCPUs (AMD EPYC, Intel Xeon).", "r²SCAN single point (226 atoms): 441 s on 60 vCPUs (AMD EPYC).", "r²SCAN single point, 2 runs (226 atoms): 216 to 318 s each on 60 vCPUs (AMD EPYC).", "r²SCAN single point (223 atoms): 256 s on 16 vCPUs (AMD EPYC)."]}